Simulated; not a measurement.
{"property": "adsorption energy", "adsorbate": "CF2", "adsorbate_name": "difluorocarbene", "adsorbate_formula": "CF2", "surface": "bare rutile GeO₂(110)", "series": ["Adsorption of CF2 on the bare (110) faces of rutile oxides, changing the metal"], "definition": "The energy of the slab with one adsorbate, less those of the relaxed clean slab and the free adsorbate, so that a negative one means binding. It has no zero-point, thermal or spin–orbit term.", "method": "Plane-wave PAW DFT, with a dipole correction and Gaussian smearing of 0.01 eV, extrapolated to none. r²SCAN+rVV10 relaxed the slabs at a cutoff of 570 eV with the Γ point. rev-vdW-DF2, RPBE-D3, HSE06-D3 and ωB97M-V are self-consistent single points on those structures, at 510 eV (570 for ωB97M-V). D3 is the dftd3 library's, with zero damping for RPBE and Becke–Johnson damping for HSE06. The free adsorbate is in a box, at Γ. The DFT code's cutoffs are the middle of a smooth edge, and its single points have its search for lower electronic states. The slab's runs have no spin, and that with the adsorbate was tested for a magnetic state.", "slab": "The slab was cut from the bulk crystal, with 4 trilayers, of which the lowest 2 are held. Its back is bare and relaxed. Its cell has 96 O and 48 Ge, and one adsorbate on one side, which is 0.93 per nm².", "search": "The learned potential PET-MAD with D3 proposed poses from 80 starts and 24 further moves. DFT took a few steps in 10 trials, and went on to relax 4. The search was for the whole molecule, and didn't look for its reactions, whose products may lie much lower. Starts were put in contact, so a barrier may lie between the gas and a structure here.", "known_errors": "Against 25 measured energies of small molecules on bare MgO, TiO₂ and ZnO, r²SCAN+rVV10 passed our check. It missed them by 0.12 eV on average (20% of their mean), always binding too strongly, and changes between like cases by 0.08 eV (23%). The other methods' errors in the energies were 9% in rev-vdW-DF2, 17% in RPBE-D3, 24% in HSE06-D3 and 19% in ωB97M-V. None of those adsorbates had F, so this case counts as unchecked. In 76 adsorptions of molecules on silicon and, less often, its oxide and nitride, mostly weak ones, the mean differences from our values corrected to CCSD(T) were 8% (0.05 eV) for r²SCAN+rVV10, 10% for rev-vdW-DF2, 12% for ωB97M-V, 15% for RPBE-D3 and 17% for HSE06-D3. In 70 random cases, two searches that were at least as thorough as this one differed by over 0.05 eV in five (by up to 1.2 eV, or about 50%), and in a sixth only one of them found a minimum with the molecule whole. So a lower structure is missed in a few per cent or more. In 25 cases, 1.3 to 2 times the area moved the energy by 0.02 eV on average (1%), and 0.19 at most. In 27 cases on nine crystalline faces, a slab half as thick again moved it by 0.01 eV on average (1%) and 0.08 at most, but on rutile TiO₂(110) the thickness moved it by up to 0.3 eV (12%).", "notes": ["Binding on this face changes with the number of layers. On the bare slab, split water is bound about 0.1 eV (7%) more weakly than with five or six."], "adsorption_energy_eV": {"r²SCAN+rVV10": -2.22, "rev-vdW-DF2": -2.02, "RPBE-D3": -1.68, "HSE06-D3": -2.11, "ωB97M-V": -1.97}, "agreement": "The 5 functionals agree on the sign. They span 0.54 eV, or 24% of r²SCAN+rVV10's value.", "in_r²SCAN+rVV10": {"geometry": {"about": "A bond here is a distance within 0.4 Å of the sum of two covalent radii, or 0.3 Å with H.", "binding": "Its C is bonded to 1 Ge and 1 O of the surface.", "bonds_to_the_surface": {"adsorbate C (which had bonds to 2 F) to surface O (which had bonds to 2 Ge)": {"ang": [1.45], "bond_index_ICOBI": [0.9]}, "adsorbate C (which had bonds to 2 F) to surface Ge (which had bonds to 5 O)": {"ang": [2.06], "bond_index_ICOBI": [0.69]}}, "height_of_its_lowest_C_over_the_outermost_O_ang": 0.49, "its_most_changed_bonds_free_and_adsorbed_ang": {"C–F": [[1.305, 1.338], [1.305, 1.338]]}, "angles_free_and_adsorbed_deg": {"at its bonded C": [[104.5], [108.3]]}, "largest_move_in_the_slab_but_for_H_ang": {"O": 0.41}, "shortest_distance_to_its_periodic_images_ang": 8.95}, "parts_of_the_energy_eV": {"straining_the_slab": 2.09, "straining_the_adsorbate": 0.09, "joining_the_two_in_those_shapes": -4.4}, "rVV10's_term_within_the_whole_eV": -0.25, "bader_charges_e": {"net_on_the_adsorbate's_atoms": 0.12, "at_its_closest_bonds_before_and_after": {"surface O (which had bonds to 2 Ge)": [-1.23, -1.15], "adsorbate C (which had bonds to 2 F)": [1.37, 1.46], "surface Ge (which had bonds to 5 O)": [2.53, 2.32]}}, "dipole_of_the_free_adsorbate_debye": 0.68, "shift_of_the_vacuum_level_on_adsorption_eV": -0.02, "vibrations": {"about": "Harmonic and unscaled. The slab is fixed but for atoms bonded to the adsorbate (unless 6.5 or more times as heavy as their partner), so some modes are partly the slab's. The zero-point change is with all of it fixed. The adsorbed list has only modes with over 12% of their kinetic energy on the adsorbate. Modes against the surface are rough, and those under 100 cm⁻¹ aren't listed.", "free_per_cm": [1214, 1086, 669], "adsorbed_per_cm": [1157, 1139, 848, 728, 627, 565, 342, 309, 293, 263, 218, 215, 143, 108], "change_of_zero_point_energy_on_adsorption_eV": 0.13}, "other_relaxed_structures": [{"binding": "It is split into CF (bonded to the surface's O) and F (bonded to the surface's Ge). Within the adsorbate 1 C–F bond opened.", "energy_from_the_same_zero_eV": -1.74}], "structure": {"about": "In Å, from the slab's nearest atom, with z along the outward normal.", "cell_ang": [[10.619, 0.0, 0.0], [3.333, 10.083, 0.0], [0.0, 0.0, 29.0]], "adsorbate": ["C 0.80 -1.11 0.48", "F 1.76 -0.59 1.25", "F 0.00 -1.86 1.25"], "nearest_atoms_of_the_slab": ["O 0.00 0.00 0.00", "Ge 1.48 -2.05 -1.22", "O -0.44 -2.08 -1.51", "O 2.11 -0.23 -1.51", "Ge -1.49 -0.57 -1.23", "Ge 1.01 1.23 -1.23", "O -2.57 -1.35 -0.04", "O 2.09 2.02 -0.04", "O 1.00 -3.90 -1.08", "O 3.39 -2.17 -1.08", "O -0.30 0.42 -2.40", "Ge -0.80 -3.86 -1.50", "Ge 3.91 -0.45 -1.50"]}}, "orbital_levels_from_the_vacuum_eV": {"about": "A thin slab's edges differ from a thick crystal's, and may be those of either face. An empty level within 1.2 eV of the vacuum is left out.", "r²SCAN+rVV10": {"clean_slab_over_the_whole_zone": {"highest_filled": -8.26, "lowest_empty": -5.97}, "free_adsorbate": {"highest_filled": -7.59, "lowest_empty": -3.33}, "with_the_adsorbate_on_the_mesh": {"highest_filled": -8.26, "lowest_empty": -5.9, "shares_of_those_on_the_adsorbate": [0.01, 0.01]}}, "HSE06": {"clean_slab_over_the_whole_zone": {"highest_filled": -9.12, "lowest_empty": -5.63}, "free_adsorbate": {"highest_filled": -8.5, "lowest_empty": -2.8}, "with_the_adsorbate_on_the_mesh": {"highest_filled": -9.06, "lowest_empty": -5.59, "shares_of_those_on_the_adsorbate": [0.41, 0.0]}}}, "runs_below": "They are those on the slab with its adsorbate, and any that ran out of memory. The references' had like inputs, and are left out with their warnings. The first steps were stopped after six on purpose, which the DFT code can call a failure.", "run_times": ["search for poses with the learned potential PET-MAD-S 1.6.0 and D3 (147 atoms): 738 s on 16 vCPUs (Intel Xeon).", "r²SCAN+rVV10 first steps from several poses in the DFT code, 3 runs (147 atoms): 120 to 302 s each on 8 vCPUs (AMD EPYC).", "r²SCAN+rVV10 relaxation, 3 runs (147 atoms): 54 to 89 s each on 8 vCPUs (AMD EPYC, Intel Xeon).", "r²SCAN+rVV10 forces at displaced structures, for vibrations, in the DFT code (147 atoms): 1,420 s on 8 vCPUs (Intel Xeon).", "r²SCAN+rVV10 single point, 2 runs (147 atoms): 304 to 319 s each on 8 vCPUs (Intel Xeon).", "rev-vdW-DF2 and RPBE single points (147 atoms): 58 s on 8 vCPUs (Intel Xeon).", "HSE06 single point (147 atoms): 546 s on 8 vCPUs (Intel Xeon).", "ωB97M-V single point (147 atoms): 1,750 s on 8 vCPUs (Intel Xeon)."]}